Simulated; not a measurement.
{"formula": "LaPt2AlSi", "space_group": "P4/nmm", "property": "Bader charges", "method": {"name": "r²SCAN, with Bader's analysis of the density", "program": "our DFT code", "known_error": "In our tests on over 100 crystals, our DFT code's and VASP's mean charges of an element differed by 0.01 e in the median, and by about 0.3 e at most, in perchlorates, where our DFT code's match a calculation with all the electrons."}, "notes": ["Sites are numbered by element in the order of the structure's list, and are given only where an element's atoms differ by 0.05 e or more.", "A Bader charge is not an oxidation state: in a salt it's usually smaller, and in an alloy it also counts how the atoms share the space.", "Our own script averages the atoms' charges, and gives any maximum of the density on a bond between two like atoms of a non-metal or metalloid to those atoms.", "Electrons between the atoms, as in an electride, count as an atom's unless the density has a maximum there.", "The values leave out spin–orbit coupling."], "values": {"mean_charges_e": {"La": 1.64, "Pt": -2.07, "Al": 1.76, "Si": 0.74}, "charges_of_unlike_sites_e": {"Pt1": -1.21, "Pt2": -2.93}, "mean_basin_volumes_Å3": {"La": 20.3, "Pt": 26.8, "Al": 7.7, "Si": 12.6}}, "structure": {"origin_choice": 2, "cell": {"a": 4.295, "c": 10.225}, "sites": [["La", "2c", 0.25, 0.25, 0.2476], ["Pt", "2a", 0.75, 0.25, 0], ["Pt", "2c", 0.25, 0.25, 0.638], ["Al", "2b", 0.75, 0.25, 0.5], ["Si", "2c", 0.25, 0.25, 0.875]], "relaxed_in": "r²SCAN", "starting_structure": "a calculated one from the Open Quantum Materials Database"}, "ground_state": {"method": "r²SCAN", "program": "our DFT code", "energy_above_hull_meV_per_atom": 0, "magnetic_order": "none"}, "run_times": {"this_property": ["Our DFT code, r²SCAN single point with Bader charges (10 atoms, 486 k-points): 44 s on 4 vCPUs (AMD EPYC)."]}}